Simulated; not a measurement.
{"formula": "VCoRu2", "space_group": "P4/mmm", "property": "magnetic ordering temperature, exchange couplings and magnons", "method": {"name": "r²SCAN linear response, with a classical Monte Carlo", "program": "The DFT code and UppASD 6.0.2"}, "notes": ["The spins are turned slightly, with all the electrons free to relax, and the energy is mapped on E = −Σ J e·e over pairs of unit vectors, so a positive J favours parallel spins.", "The Curie–Weiss temperature is much rougher than an ordering temperature, and can have the wrong sign where couplings compete.", "A coupling's neighbours are the number of such pairs that an atom of its first site has, on average.", "The remaining notes are on the crystal's structure and ground state.", "r²SCAN puts the magnetic metals Cr, Fe and Co too low in energy beside many of their compounds, so one that has been made can seem unstable, most of all where that element is among its competing phases.", "r²SCAN can give a metal moments that are too large, or that the real one lacks, and can choose the wrong order."], "caution": "Some of these results are doubtful; see the notes after them.", "values": {"neel_temperature_K": 185, "mean_field_temperature_K": 265, "curie_weiss_temperature_K": 192, "model_keeps_the_order": true, "magnon_bandwidth_meV": 270, "fastest_magnon_speed_km_per_s": 40, "mean_spins_with_what_they_induce_μB": {"Co": 1.2}, "chief_couplings": [{"pair": "Co–Co", "distance_Å": 3.6, "neighbours": 2, "spins": "parallel", "J_meV": 23.1}, {"pair": "Co–Co", "distance_Å": 3.75, "neighbours": 2, "spins": "opposed", "J_meV": -5.6}, {"pair": "Co–Co", "distance_Å": 3.75, "neighbours": 2, "spins": "parallel", "J_meV": 4.0}, {"pair": "Co–Co", "distance_Å": 5.2, "neighbours": 4, "spins": "opposed", "J_meV": -1.1}, {"pair": "Co–Co", "distance_Å": 5.2, "neighbours": 4, "spins": "parallel", "J_meV": 0.4}, {"pair": "Co–Co", "distance_Å": 6.41, "neighbours": 8, "spins": "opposed", "J_meV": -0.7}, {"pair": "Co–Co", "distance_Å": 7.49, "neighbours": 2, "spins": "parallel", "J_meV": 1.5}, {"pair": "Co–Co", "distance_Å": 7.49, "neighbours": 2, "spins": "parallel", "J_meV": 0.3}, {"pair": "Co–Co", "distance_Å": 8.12, "neighbours": 8, "spins": "half opposed", "J_meV": 0.9}, {"pair": "Co–Co", "distance_Å": 8.31, "neighbours": 4, "spins": "parallel", "J_meV": 1.4}, {"pair": "Co–Co", "distance_Å": 8.31, "neighbours": 4, "spins": "parallel", "J_meV": 0.2}]}, "structure": {"cell": {"a": 3.746, "c": 3.604}, "sites": [["V", "1a", 0, 0, 0], ["Co", "1c", 0.5, 0.5, 0], ["Ru", "2e", 0, 0.5, 0.5]], "relaxed_in": "r²SCAN", "starting_structure": "a calculated one from the Alexandria database"}, "ground_state": {"method": "r²SCAN", "program": "dft", "energy_above_hull_meV_per_atom": 117, "magnetic_order": "antiferromagnetic"}, "notes_on_the_results": {"notes": ["In this calculation it is a metal. The moment on Ru (0.10 μB) counts as induced, and not as a spin. Induced moments are by Hirshfeld's partitioning.", "All of one atom's couplings add up to: Co +96.7 meV. In such a sum each counts as positive where it favours this order. The model fades them out between 12 and 24 Å, and each sum is of the faded ones, though the chief couplings are given whole. Pairs that the crystal's symmetry relates have different couplings in this order, which no Heisenberg model on a rigid lattice would give. One cause may be that the order strains the cell, so that the pairs' lengths differ from those listed by up to 0.04 Å. The couplings are therefore averaged for all but the magnons, and then add up to: Co +68.4 meV. In the model, parallel spins lie 9.3 meV per spin above this order, with the structure held.", "In the model this order is stable against every small turn, so no spiral, canting or other order lies lower.", "Moments this small change their size as they turn, which the model leaves out, so the temperatures may be wrong by a factor of two or more.", "The magnons are from linear spin-wave theory without anisotropy. The higher magnons would be broadened by the electrons' spin flips. The model holds these small moments at a fixed size, so its magnons may be far off.", "The response is on a k-mesh of 1,000 points, with a smearing of 0.1 eV.", "A metal's distant couplings converge slowly. In our test on 142 metals of up to 16 atoms, by the force theorem, a k-mesh 1.5 times as fine, with the couplings faded out by 36 Å, changed the mean-field temperature by a median 1%. It changed those stiffnesses and magnon speeds that we would give as values by a median 3%, and one in ten by over 14%, and it reversed the order's stability against small turns in 9 of the metals.", "The remaining notes are on the crystal's structure and ground state.", "Another structure of this formula, one built by analogy in space group Fm-3m, lies 20 meV per atom below the crystal.", "In its magnetic order, a distortion strains the crystal by up to 0.6%, which is averaged out in the structure that is given."]}, "run_times": {"this_property": ["r²SCAN single point (8 atoms, 144 k-points, spin-polarised, light settings): 13 s on 4 vCPUs (AMD EPYC).", "r²SCAN single point with exchange couplings (8 atoms, 1,000 k-points, spin-polarised): 21 min on 8 vCPUs (Intel Xeon).", "UppASD, classical Heisenberg Monte Carlo temperature scan with the model's ground state and spin waves (2 spins and 1,144 couplings per cell, supercells of some thousands of spins): 3.6 min on 4 vCPUs (AMD EPYC).", "Together these used 3.0 vCPU-hours."]}}